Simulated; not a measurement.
{"formula": "Hf2WFe5B2", "space_group": "P4/mbm", "property": "Bader charges", "method": {"name": "r²SCAN, with Bader's analysis of the density", "program": "our DFT code", "known_error": "In our tests on over 100 crystals, our DFT code's and VASP's mean charges of an element differed by 0.01 e in the median, and by about 0.3 e at most, in perchlorates, where our DFT code's match a calculation with all the electrons."}, "notes": ["Sites are numbered by element in the order of the structure's list, and are given only where an element's atoms differ by 0.05 e or more.", "A Bader charge is not an oxidation state: in a salt it's usually smaller, and in an alloy it also counts how the atoms share the space.", "Our own script averages the atoms' charges, and gives any maximum of the density on a bond between two like atoms of a non-metal or metalloid to those atoms.", "Electrons between the atoms, as in an electride, count as an atom's unless the density has a maximum there.", "The values leave out spin–orbit coupling.", "The remaining notes are on the crystal's structure and ground state.", "r²SCAN puts the magnetic metals Cr, Fe and Co too low in energy beside many of their compounds, so one that has been made can seem unstable, most of all where that element is among its competing phases."], "caution": "The crystal's structure or ground state is in some doubt; see the notes after the results.", "structure": {"cell": {"a": 8.828, "c": 2.946}, "sites": [["Hf", "4g", 0.1749, 0.6749, 0], ["W", "2a", 0, 0, 0], ["Fe", "2c", 0, 0.5, 0.5], ["Fe", "8j", 0.0688, 0.2188, 0.5], ["B", "4g", 0.3819, 0.8819, 0]], "relaxed_in": "r²SCAN", "starting_structure": "a calculated one from the Alexandria database"}, "values": {"mean_charges_e": {"Hf": 1.62, "W": 0.25, "Fe": -0.39, "B": -0.77}, "charges_of_unlike_sites_e": {"Fe1": -0.27, "Fe2": -0.42}, "mean_basin_volumes_Å3": {"Hf": 11.9, "W": 15.4, "Fe": 11.7, "B": 8.6}}, "ground_state": {"method": "r²SCAN", "program": "our DFT code", "energy_above_hull_meV_per_atom": 160, "magnetic_order": "antiferromagnetic", "kind_of_order_is_decided_in_this_method": false}, "notes_on_the_results": {"notes": ["The remaining notes are on the crystal's structure and ground state.", "The magnetic order is undecided, since the lowest states are too close to rank with confidence. DFT often gives a metal weak moments that the real one lacks, so this one's may not be real."]}, "run_times": {"this_property": ["Our DFT code, r²SCAN single point with Bader charges (20 atoms, 384 k-points, spin-polarised): 3.0 min on 16 vCPUs (Intel Xeon)."]}}